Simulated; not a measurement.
{"step": "MoCl4* + H* → MoCl3* + HCl*", "face": "Mo(110)", "about": "Part of a network of reactions for the thermal atomic layer deposition of Mo on itself. The slab was cut from the crystal at rev-vdW-DF2's lattice (a = 3.149 Å), and is 6.7 Å thick, with its lowest 50% of atoms held. In rev-vdW-DF2's tests of this slab with Cl, CO and an adatom, a finer k-mesh than the energies' moved an energy of adsorption by up to 0.03 eV (1.5%), a wider cell (where the site was the same) by 0.02 eV (0.8%), and more held layers by 0.02 eV (0.9%), where the percentages are of those energies' mean size. ", "method": "Plane-wave PAW DFT in our DFT code. rev-vdW-DF2 made the structures and vibrations, from starts that learned potentials proposed, and r²SCAN+rVV10, optB88-vdW and RPBE are single points on those structures. optB88-vdW is close kin to rev-vdW-DF2, so their agreement shows little, and RPBE has no dispersion, so it binds large fragments too weakly. A star marks what is adsorbed. Each fragment is alone in its cell on a clean face, where a film that grows is crowded and rough. Energies are electronic, with no zero-point energy unless they say so. The slab is Mo64, with its lowest 32 atoms held, in a cell of 1.12 nm² by 22.5 Å, with a dipole correction. Its k-mesh is 2×2 shifted for structures and 3×3 for energies, which are extrapolated from a Gaussian smearing of 0.2 eV. Each energy had a search for lower electronic states. rev-vdW-DF2's also tested for a magnet, and the other methods have spin only where it found one. Reactants and products are each at their lowest found, and apart, from runs that aren't among those timed here. For a metal complex that any cycle doses, a whole silane, H2, O2, O3 and N2O, that is only among the forms in which it lands from the gas.", "search": "The learned potential PET-MAD began 36 scans and 80 guesses with the bonds half made, and refined the lowest.", "known_errors": ["Against 9 binding energies of H, O and small molecules on Ru, Rh and Ir, derived from measurements, the mean absolute error was 0.33 eV (29% of the mean size) in rev-vdW-DF2, 0.49 (43%) in r²SCAN+rVV10, 0.33 (29%) in optB88-vdW and 0.29 (25%) in RPBE. In rev-vdW-DF2, all of them were too strong. RPBE's error is mostly that of NH₃ and two alkanes, which it binds too weakly or not at all. In rev-vdW-DF2, 7 differences between them of over 0.2 eV (0.61 on average) were 25% off, and 100% had the right sign. So rev-vdW-DF2 missed our pass mark (0.2 eV and 25%, with differences under 50% off and 85% right in sign). Trends between faces are barely tested. No measured case had a halogen, a precursor or a large ligand, or was on Mo or a compound.", "In all 26 whole reactions that were checked against tabulated enthalpies (of metal halides, carbonyls and RuO₄), all four methods put the way from the gaseous precursor to the film too far uphill, by a mean 1.6 to 1.9 eV a molecule (47% to 57% of the mean size). Their spread doesn't show this error, and how it's shared among the steps is unknown.", "A random 162 steps were searched again on PET-MAD alone, about three times as hard and from another seed. In rev-vdW-DF2 its top was over 0.1 eV lower (about 14% of a typical barrier) in 24, and that much higher in 11. Only 10 of the lower ones were converged saddles that lead to the products, and those were at most 0.5 eV lower.", "As a test of the program alone, VASP made r²SCAN+rVV10 single points on the same structures for 1099 steps of smaller fragments without spin. Its barriers differed from our DFT code's by a mean 0.004 eV (0.6% of their mean size), and by at most 0.03."], "outcome": "Its barrier is unknown, which doesn't show that the step is slow. The search with the potential found no path from these reactants to these products.", "reaction_energy_eV": {"rev-vdW-DF2": 2.71, "r²SCAN+rVV10": 2.93, "optB88-vdW": 2.7, "RPBE": 2.29, "range": "0.64 eV, 24% of their mean size (0.23 eV without RPBE)", "signs": "agree"}, "run_times": ["a search for a fragment's poses with the learned potential PET-MAD (69 atoms): 373 s on 16 vCPUs (AMD EPYC).", "a search for a step's saddles with the learned potential PET-MAD (70 atoms): 1,311 s on 16 vCPUs (AMD EPYC)."]}